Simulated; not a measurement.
{"material": "amorphous SiO₂/largely crystalline HfO₂ with an oxide layer of 75% Ge and 25% Gd", "family": "dipole layers between amorphous silica and largely crystalline hafnia", "design": {"dopant": "Gd", "codopant": "Ge", "share": 75}, "added_cations_1e14_per_cm2": {"Gd": 1.81, "Ge": 5.44}, "method": "Learned potentials made this structure. NEP89 quenched the two films, and PET-MAD relaxed them, and then, with every mass set to 25 u, melted the middle of the stack at 5000 K, held it at 3200 K for 4.5 ps, cooled it to 1400 K in 9 ps and then to 100 K, and relaxed it. r²SCAN in VASP at 420 eV (PAW, Γ point, dipole correction) then relaxed it for up to 12 steps, towards 0.12 eV/Å. Atoms tagged 0 stayed where the potentials put them, and those tagged 2 moved as one body. A threshold shift is the vacuum step of a blank, which is the same stack with a layer of HfO₂, less this stack's. The learned potential is poor for open 4f shells, so it melted Y in place of Gd, and only the DFT relaxation tells the two apart. There Gd is trivalent, with its 4f electrons held in the core, so their levels are left out of the gap. Our DFT code has no PAW file of Eu, Gd or Yb with 4f in the core, so VASP calculated these cells. The undoped ones are our DFT code's.", "check_against_measurements": "This method missed its check: for six elements, differences between mean shifts were 0.32 V off, where 0.25 was allowed and predicting no change gives 0.44. That supports a large change's direction, and not its size. The other quantities are unchecked. Measured with Gd alone, in other stacks: about −0.35 V from a cap of unknown dose, though +0.11 V without the gate's silicon overlayer (Caraveo-Frescas et al., Applied Physics Letters, 2012). No measured shift was compared for Ge.", "limits": "There is no silicon channel, gate metal or fixed charge, and the layer was put at the interface by hand. The potentials have no explicit long-range electrostatics. PET-MAD's energies favour large dipoles more than r²SCAN's do, so it probably exaggerates differences between layers. The slab's free faces can set its gap. The melt's height is fixed by an assumed volume for each oxide, which the added thickness mostly repeats.", "note": "This is one small glass. Its step scatters from glass to glass by 0.6 to 1.2 V, depending on the layer, so only the mean of many is a prediction. A state's shares are of its weight inside VASP's PAW spheres, and another division would give other shares.", "zero_of_the_shifts": "The blank only adds HfO₂ to HfO₂, which should shift nothing, yet its vacuum step lies 0.26 ± 0.05 V from that of the stack with no layer, for an unknown cause. So the zero of these shifts is unsure by about that much, and those from the blank were mostly more negative than the measured ones. This layer's mean shift is negative from the blank and positive from the stack with no layer, so the calculation doesn't show which way it moves a threshold.", "threshold_shift_of_all_cells_V": {"mean": -0.176, "standard_error": 0.08, "cells": 125, "mean_from_the_stack_with_no_layer": 0.092}, "r2SCAN": {"vacuum_step_hafnia_less_silica_eV": -1.657, "slab_gap_eV": 4.401, "highest_filled_state_shares": {"Si": 0.0, "O": 0.92, "Hf": 0.06, "Gd": 0.01, "Ge": 0.01}, "lowest_empty_state_shares": {"Si": 0.03, "O": 0.33, "Hf": 0.4, "Gd": 0.04, "Ge": 0.2}, "threshold_shift_V": -0.485, "largest_force_left_eV_per_angstrom": 0.078, "dopants": {"Gd": {"effective_coordination_number": 4.94, "oxygen_bond_angstrom": 2.265, "share_of_its_oxygens_on_Si": 0.56, "share_of_its_oxygens_on_Hf": 0.33}, "Ge": {"effective_coordination_number": 4.56, "oxygen_bond_angstrom": 1.805, "share_of_its_oxygens_on_Si": 0.48, "share_of_its_oxygens_on_Hf": 0.48}}, "Si_O_Si_bridges": 39, "oxygens_on_one_Si": 18, "O_O_bonds": 0}, "structure_from_the_learned_potentials": {"cell_angstrom": [10.5, 10.5, 29.0], "elements": "Si Si O O O Si O Si Si O O Si O O Si O O O O O O Si O O Si Si Si Si O O O Si O O O O Si O Si O O O O O Si O O O Si O O Si O Si O O Si O O O Si O Si O O O O O Si O Si O Hf O Hf O O O O O O O O O Hf Hf Hf Hf O O O O O O O Hf Hf Hf O O O O O Hf Hf O O O O Hf O Hf O O O Hf O Hf Hf O Hf O O Hf O O O O Hf Hf Hf O Hf O O O O O Hf O Hf O O O Gd Ge O Ge O Ge O O O O Ge O O O Gd Ge O O O O O O Ge", "tags": "11010011101110000100101101000010011000100000001101111100010111110011101111111111112121212122211211222122222122221212212212121221212111212111122211111111111111111111111", "positions_angstrom": [[10.178, 5.196, 12.503], [5.677, 7.501, 9.592], [6.332, 1.3, 5.226], [3.371, 6.976, 12.354], [5.314, 8.679, 8.434], [4.929, 1.329, 6.08], [7.222, 0.701, 10.009], [8.07, 4.188, 10.605], [2.884, 0.142, 10.754], [9.841, 3.925, 6.954], [6.694, 4.947, 11.124], [7.597, 9.948, 12.94], [3.702, 4.41, 11.756], [1.359, 10.039, 5.473], [8.41, 9.022, 7.421], [3.289, 8.158, 5.653], [5.456, 6.79, 6.45], [9.418, 4.951, 11.093], [3.045, 9.826, 7.666], [9.927, 9.384, 6.992], [4.529, 6.423, 9.952], [8.284, 3.799, 7.415], [5.455, 2.464, 10.95], [2.12, 9.307, 11.185], [10.483, 0.13, 6.118], [9.774, 7.132, 14.664], [7.74, 1.018, 6.001], [6.879, 6.454, 7.144], [4.402, 2.863, 6.16], [0.426, 1.409, 6.988], [1.992, 0.99, 9.708], [3.821, 6.833, 6.432], [3.861, 0.31, 5.39], [1.313, 0.412, 13.753], [9.862, 3.975, 13.536], [8.003, 7.577, 6.816], [0.567, 2.962, 7.38], [3.082, 6.84, 7.911], [0.649, 1.768, 10.131], [7.867, 2.301, 6.987], [8.279, 9.181, 9.013], [9.19, 0.723, 5.247], [6.716, 6.516, 8.764], [3.444, 5.372, 5.806], [4.472, 10.071, 8.439], [1.948, 3.514, 6.805], [0.886, 2.216, 11.714], [4.288, 10.403, 9.997], [2.856, 9.693, 6.036], [9.612, 6.595, 13.126], [8.03, 2.75, 11.369], [3.383, 5.781, 9.05], [5.895, 8.049, 11.13], [1.944, 1.703, 12.93], [8.104, 3.951, 9.007], [0.556, 2.949, 8.998], [3.469, 4.04, 6.756], [3.184, 1.037, 12.089], [7.447, 10.14, 6.783], [9.208, 9.621, 16.754], [6.073, 4.896, 14.538], [6.738, 0.777, 12.588], [2.684, 5.659, 11.666], [1.285, 5.428, 12.446], [3.98, 4.497, 8.261], [5.157, 0.792, 7.614], [2.175, 5.648, 10.104], [8.591, 9.67, 11.67], [6.822, 1.66, 11.234], [7.414, 4.981, 6.719], [8.569, 10.303, 10.151], [9.878, 0.738, 9.969], [7.629, 6.43, 19.584], [2.323, 3.602, 16.761], [7.613, 1.224, 19.7], [4.117, 7.788, 18.135], [0.62, 3.157, 18.575], [7.623, 4.862, 14.915], [9.233, 7.982, 20.134], [0.402, 8.312, 18.287], [5.868, 5.406, 19.818], [9.247, 2.58, 20.09], [2.366, 9.611, 23.765], [5.755, 0.114, 19.932], [2.363, 2.927, 22.239], [3.752, 2.949, 15.618], [5.863, 8.176, 22.245], [2.382, 9.258, 18.328], [4.114, 6.772, 21.759], [4.554, 2.373, 17.74], [9.365, 9.607, 23.77], [7.613, 9.294, 21.952], [2.363, 1.551, 23.712], [9.628, 0.09, 19.574], [2.472, 0.155, 19.831], [4.116, 0.261, 23.337], [4.201, 1.31, 19.465], [9.144, 3.726, 18.31], [2.364, 6.801, 23.715], [0.614, 9.294, 21.949], [0.617, 6.773, 21.758], [4.226, 10.261, 17.879], [0.614, 4.044, 21.947], [5.864, 2.928, 22.24], [7.615, 0.26, 23.338], [2.361, 4.359, 23.766], [7.612, 6.774, 21.759], [7.552, 5.012, 18.025], [4.113, 1.523, 21.756], [7.614, 5.511, 23.338], [0.616, 1.522, 21.754], [9.364, 2.926, 22.239], [1.138, 0.414, 17.752], [5.865, 4.355, 23.768], [7.59, 10.159, 18.475], [4.113, 5.511, 23.34], [7.615, 1.522, 21.755], [5.879, 9.094, 18.536], [0.615, 5.51, 23.337], [9.364, 6.798, 23.712], [0.74, 1.35, 19.537], [4.114, 4.045, 21.951], [2.36, 7.905, 20.068], [9.364, 8.177, 22.243], [5.829, 2.678, 20.075], [4.117, 9.297, 21.948], [9.364, 1.546, 23.708], [9.528, 5.46, 19.478], [2.365, 8.177, 22.242], [4.327, 9.775, 15.677], [0.615, 0.261, 23.335], [5.868, 7.856, 20.112], [4.055, 6.455, 19.609], [2.617, 2.747, 19.908], [5.863, 9.605, 23.774], [6.229, 9.24, 16.311], [9.365, 4.357, 23.766], [3.988, 4.748, 18.477], [5.853, 3.875, 18.367], [7.514, 2.476, 18.152], [0.511, 6.833, 19.695], [5.865, 1.545, 23.707], [7.615, 4.045, 21.949], [5.861, 6.796, 23.714], [0.514, 10.35, 15.718], [9.29, 4.388, 15.137], [2.455, 9.27, 16.163], [7.869, 9.141, 15.677], [5.616, 6.277, 13.796], [9.136, 9.119, 18.558], [10.203, 5.848, 15.583], [5.204, 4.41, 15.853], [4.163, 8.807, 13.86], [8.315, 7.548, 15.224], [5.257, 7.738, 12.832], [1.927, 5.499, 19.271], [5.687, 3.678, 13.497], [4.325, 1.095, 15.248], [2.037, 8.697, 13.156], [2.31, 3.926, 18.49], [9.514, 3.245, 16.378], [6.665, 8.733, 13.43], [8.409, 10.234, 14.362], [7.73, 7.819, 18.154], [0.35, 8.336, 14.627], [2.495, 2.782, 14.006], [5.368, 3.981, 11.799]]}, "structure_after_r2SCAN": {"cell_angstrom": [10.5, 10.5, 29.0], "elements": "Si Si O O O Si O Si Si O O Si O O Si O O O O O O Si O O Si Si Si Si O O O Si O O O O Si O Si O O O O O Si O O O Si O O Si O Si O O Si O O O Si O Si O O O O O Si O Si O Hf O Hf O O O O O O O O O Hf Hf Hf Hf O O O O O O O Hf Hf Hf O O O O O Hf Hf O O O O Hf O Hf O O O Hf O Hf Hf O Hf O O Hf O O O O Hf Hf Hf O Hf O O O O O Hf O Hf O O O Gd Ge O Ge O Ge O O O O Ge O O O Gd Ge O O O O O O Ge", "tags": "11010011101110000100101101000010011000100000001101111100010111110011101111111111112121212122211211222122222122221212212212121221212111212111122211111111111111111111111", "positions_angstrom": [[10.108, 5.298, 12.43], [5.669, 7.501, 9.585], [6.332, 1.3, 5.226], [3.381, 7.003, 12.307], [5.314, 8.679, 8.434], [4.929, 1.329, 6.08], [7.182, 0.754, 9.918], [8.003, 4.212, 10.597], [2.868, 0.137, 10.741], [9.841, 3.925, 6.954], [6.621, 4.95, 11.159], [7.481, 10.0, 12.84], [3.58, 4.432, 11.698], [1.359, 10.039, 5.473], [8.41, 9.022, 7.421], [3.289, 8.158, 5.653], [5.456, 6.79, 6.45], [9.348, 5.005, 11.037], [3.045, 9.826, 7.666], [9.927, 9.384, 6.992], [4.525, 6.412, 9.944], [8.284, 3.799, 7.415], [5.37, 2.517, 10.864], [2.136, 9.298, 11.205], [10.483, 0.13, 6.118], [9.54, 7.167, 14.625], [7.74, 1.018, 6.001], [6.879, 6.454, 7.144], [4.402, 2.863, 6.16], [0.426, 1.409, 6.988], [1.942, 0.928, 9.674], [3.821, 6.833, 6.432], [3.861, 0.31, 5.39], [1.215, 0.432, 13.59], [9.93, 4.022, 13.428], [8.003, 7.577, 6.816], [0.567, 2.962, 7.38], [3.082, 6.84, 7.911], [0.62, 1.745, 10.08], [7.867, 2.301, 6.987], [8.279, 9.181, 9.013], [9.19, 0.723, 5.247], [6.716, 6.516, 8.764], [3.444, 5.372, 5.806], [4.472, 10.071, 8.439], [1.948, 3.514, 6.805], [0.817, 2.248, 11.63], [4.281, 10.417, 9.993], [2.856, 9.693, 6.036], [9.407, 6.609, 13.09], [7.941, 2.771, 11.363], [3.375, 5.78, 9.041], [5.863, 8.068, 11.114], [1.867, 1.74, 12.829], [8.104, 3.951, 9.007], [0.556, 2.949, 8.998], [3.469, 4.04, 6.756], [3.144, 1.112, 12.019], [7.447, 10.14, 6.783], [8.896, 9.735, 16.582], [5.972, 4.956, 14.487], [6.58, 0.788, 12.469], [2.626, 5.73, 11.618], [1.19, 5.715, 12.387], [3.98, 4.497, 8.261], [5.157, 0.792, 7.614], [2.133, 5.694, 10.058], [8.514, 9.726, 11.616], [6.729, 1.695, 11.139], [7.414, 4.981, 6.719], [8.521, 10.346, 10.099], [9.832, 0.755, 9.905], [7.358, 6.583, 19.314], [2.134, 3.767, 16.478], [7.297, 1.427, 19.44], [3.845, 7.955, 17.868], [0.358, 3.355, 18.336], [7.545, 4.793, 14.626], [8.959, 8.157, 19.873], [0.146, 8.505, 18.056], [5.602, 5.592, 19.511], [8.947, 2.778, 19.827], [2.068, 9.776, 23.482], [5.453, 0.293, 19.693], [2.066, 3.092, 21.956], [3.634, 3.074, 15.432], [5.566, 8.341, 21.962], [2.095, 9.432, 18.088], [3.816, 6.938, 21.476], [4.292, 2.526, 17.493], [9.068, 9.772, 23.486], [7.316, 9.46, 21.669], [2.066, 1.716, 23.428], [9.364, 0.305, 19.316], [2.181, 0.332, 19.587], [3.818, 0.427, 23.053], [3.913, 1.484, 19.225], [8.877, 3.887, 18.074], [2.067, 6.966, 23.431], [0.317, 9.459, 21.666], [0.319, 6.939, 21.475], [3.939, 10.425, 17.665], [0.316, 4.21, 21.663], [5.566, 3.093, 21.956], [7.318, 0.425, 23.054], [2.064, 4.524, 23.482], [7.315, 6.94, 21.475], [7.315, 5.176, 17.766], [3.815, 1.688, 21.472], [7.317, 5.676, 23.055], [0.319, 1.688, 21.47], [9.067, 3.092, 21.956], [0.884, 0.598, 17.514], [5.568, 4.521, 23.485], [7.301, 10.315, 18.318], [3.816, 5.676, 23.057], [7.318, 1.688, 21.471], [5.592, 9.26, 18.329], [0.317, 5.675, 23.054], [9.067, 6.963, 23.429], [0.479, 1.532, 19.266], [3.817, 4.21, 21.668], [2.083, 8.075, 19.806], [9.067, 8.342, 21.96], [5.545, 2.845, 19.811], [3.82, 9.462, 21.665], [9.067, 1.712, 23.424], [9.266, 5.647, 19.204], [2.068, 8.342, 21.959], [4.064, 9.915, 15.544], [0.318, 0.427, 23.052], [5.546, 8.013, 19.87], [3.778, 6.632, 19.338], [2.339, 2.919, 19.644], [5.566, 9.77, 23.49], [5.96, 9.377, 16.131], [9.067, 4.522, 23.483], [3.722, 4.9, 18.27], [5.594, 4.066, 18.072], [7.234, 2.659, 17.892], [0.244, 7.004, 19.421], [5.568, 1.71, 23.423], [7.317, 4.21, 21.666], [5.564, 6.961, 23.431], [0.174, 10.526, 15.492], [9.208, 4.381, 14.973], [2.18, 9.402, 15.943], [7.589, 9.175, 15.491], [5.518, 6.345, 13.794], [8.856, 9.304, 18.357], [9.999, 5.878, 15.537], [5.161, 4.512, 15.855], [4.05, 8.869, 13.786], [8.076, 7.549, 15.188], [5.143, 7.777, 12.784], [1.648, 5.707, 18.943], [5.382, 3.734, 13.525], [4.124, 1.214, 15.066], [1.879, 8.629, 13.168], [2.047, 4.105, 18.204], [9.312, 3.207, 16.198], [6.576, 8.781, 13.394], [8.28, 10.308, 14.252], [7.396, 7.986, 17.942], [0.071, 8.397, 14.569], [2.347, 2.871, 13.874], [5.246, 3.994, 11.776]]}, "run_times": ["melt and quench of 2 cells with the learned potential PET-MAD, 64 runs (167 atoms): 2,115 to 6,260 s each on 4 vCPUs (AMD EPYC, Intel Xeon).", "r²SCAN relaxation in VASP, 127 runs (167 atoms): 898 to 16,058 s each on 16 vCPUs (AMD EPYC, Intel Xeon).", "HSE06 single point in VASP, 4 runs (167 atoms): 1,691 to 2,529 s each on 16 vCPUs (AMD EPYC).", "r²SCAN relaxation in VASP, with no result as it passed its time limit: 24,004 s on 16 vCPUs (AMD EPYC)."]}